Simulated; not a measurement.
{"formula": "Ba2LaInSe4", "space_group": "P2/m", "property": "surface energy and band edges", "of": {"face": "(1 0 -1)", "terminations": ["BaLaSe2, with Se at 3.00 Å beneath it as cut", "Se, with BaIn at 0.19 Å beneath it as cut"]}, "method": {"name": "r²SCAN+rVV10 on a slab", "program": "dft"}, "notes": ["The cut breaks 4.8 Ba–Se (3.20 to 3.39 Å), 2.4 In–Se (3.20 Å) and 2.4 La–Se (3.01 Å) bonds per nm², for the two new faces together.", "The slab's two sides differ, so its energy and stress are their means, and any pair of numbers is in the order of the terminations.", "The slab is bare and stoichiometric. A learned potential (PET-OMat) chose its cut."], "caution": "Some of these results are doubtful; see the notes after them.", "structure": {"cell": {"a": 7.658, "b": 4.544, "c": 8.048, "beta": 108.99}, "sites": [["Ba", "1a", 0, 0, 0], ["Ba", "1f", 0, 0.5, 0.5], ["La", "1e", 0.5, 0.5, 0], ["In", "1g", 0.5, 0, 0.5], ["Se", "2m", 0.2703, 0, 0.7685], ["Se", "2n", 0.264, 0.5, 0.2341]], "relaxed_in": "r²SCAN+rVV10", "starting_structure": "a calculated one from the Alexandria database", "slab": {"atoms": 24, "thickness_A": 19.2, "surface_cell": {"a": 4.54, "b": 9.13, "gamma": 90.0}}}, "values": {"mean_surface_energy_J_per_m2": null, "ionisation_energy_eV": null, "electron_affinity_eV": null}, "ground_state": {"method": "r²SCAN+rVV10", "program": "dft", "energy_above_hull_meV_per_atom": 115, "magnetic_order": "none"}, "notes_on_the_results": {"notes": ["As cut, the slab seems to have an electric field inside, from a polar cut or from charge that passes between its sides, and it wasn't relaxed. Another termination of this face needn't have one. Such a field tilts a slab's levels, and makes its energy depend on its thickness. So its figures are unreliable, and none is given as a value.", "The remaining notes are on the crystal's structure and ground state.", "In r²SCAN+rVV10, a gap as narrow as this crystal's is often half the real one, or less."], "on_the_method": {"known_error": "None applies, since it gives no value."}}, "run_times": {"this_property": ["The learned potential PET-OMat, first guess at the structure, which DFT may not use (8 atoms): 8 s on 4 vCPUs (Intel Xeon).", "The learned potential PET-OMat, screening and relaxations of candidate slabs, 3 runs (at most 128 atoms): from 57 s (1 face) to 5.5 min (13 faces) on 16 vCPUs (AMD EPYC), summing to 7.8 min.", "r²SCAN+rVV10 relaxation in a fixed cell, 6 runs (9 k-points, cell with vacuum): from 32 s (32 atoms, 6 steps) to 53 s (48 atoms, 6 steps) on 16 vCPUs, summing to 4.0 min.", "r²SCAN+rVV10 single point, 14 runs: from 8 s (16 atoms, 80 k-points) to 1.8 min (48 atoms, 16 k-points, cell with vacuum) on 16 vCPUs, summing to 9.0 min.", "r²SCAN+rVV10 single point, 2 runs (8 atoms): 19 s (176 k-points) and 27 s (168 k-points) on 4 vCPUs.", "r²SCAN+rVV10 single point with band energies, 3 runs (48 atoms, 16 k-points, cell with vacuum): from 73 s (bands at 17 k-points) to 1.8 min (bands at 14 k-points) on 16 vCPUs, summing to 4.5 min.", "r²SCAN+rVV10 single point with band energies, 2 runs (8 atoms, bands at 1 k-point): 8 s (80 k-points) and 18 s (54 k-points) on 4 vCPUs.", "HSE06 single point with band energies (8 atoms, 54 k-points, bands at 3 k-points): 40 s on 16 vCPUs (Intel Xeon).", "HSE06 single point, 3 runs (32 atoms, cell with vacuum): from 61 s (4 k-points) to 3.5 min (6 k-points) on 16 vCPUs, summing to 6.5 min.", "Together these used 8.8 vCPU-hours.", "These runs were for 4 cuts of its faces together."]}}